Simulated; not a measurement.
{"formula": "Pb3TiO6", "space_group": "Cmc2_1", "property": "phonon spectrum", "method": {"name": "harmonic phonons by finite displacements in r²SCAN+rVV10", "program": "Our DFT code for the forces and phonopy 4.13 for the interpolation, with our own scripts for the force constants and sums", "known_error": "In our tests of r²SCAN, 11 of 136 crystals with a measured structure had an imaginary mode, and in 7 crystals whose lowest mode was at 20i to 73i cm⁻¹, VASP's lay within 9 cm⁻¹ of it."}, "notes": ["The force constants are from frozen waves at 6 distinct wavevectors, on a superlattice that is at least 10 Å across.", "The LO–TO splitting is from Born charges and ε∞ found by perturbation theory in our DFT code with r²SCAN.", "The optical frequencies at Γ are without the shift of the longitudinal modes.", "The zone's boundary is listed only where a wave doubles the cell.", "The dispersion's lines are in the reciprocal axes of the conventional cell, and run from Γ up to the wave that doubles the primitive cell. A point with * is interpolated, which is least sure for the lowest branches, and can make a real mode imaginary. At ζ = 0 the longitudinal modes have their shift for that direction.", "A negative frequency is an imaginary one.", "Wavevectors q are in the reciprocal axes of the conventional cell. After ≡ comes the shortest equivalent one.", "The vibrations are calculated without spin–orbit coupling, which can shift them with such heavy atoms.", "The remaining notes are on the crystal's structure and ground state.", "The gap in r²SCAN+rVV10 is typically 20 to 30% too narrow, by our tests."], "caution": "Some of these results are doubtful; see the notes after them.", "values": {"has_imaginary_modes": true, "most_imaginary_frequency_cm-1": -69, "most_imaginary_at": "Γ", "highest_frequency_cm-1": 827, "optical_frequencies_at_gamma_cm-1": [-69, -24, 46, 52, 69, 72, 74, 78, 84, 84, 86, 91, 95, 103, 105, 119, 120, 122, 127, 148, 164, 178, 186, 193, 198, 199, 211, 235, 237, 249, 253, 256, 273, 287, 290, 318, 326, 330, 334, 355, 377, 385, 394, 407, 413, 424, 483, 495, 522, 593, 618, 619, 637, 705, 708, 788, 796], "highest_longitudinal_frequency_at_gamma_cm-1": 827, "frequencies_at_zone_boundary_cm-1": {"q = (1, 0, 0) ≡ (0, 1, 0)": [-52, 15, 40, 42, 47, 52, 63, 69, 73, 74, 78, 80, 83, 84, 89, 101, 117, 117, 122, 132, 132, 139, 141, 166, 174, 184, 195, 203, 208, 215, 220, 237, 243, 250, 276, 286, 290, 292, 314, 331, 342, 364, 374, 376, 377, 379, 397, 406, 426, 483, 501, 522, 591, 629, 632, 645, 705, 744, 800, 814], "q = (1, 0, 1/2)": [-47, -47, 46, 46, 48, 48, 60, 60, 72, 72, 74, 74, 87, 87, 102, 102, 104, 104, 134, 134, 137, 137, 162, 162, 174, 174, 194, 194, 216, 216, 250, 250, 269, 269, 271, 271, 321, 321, 340, 340, 358, 358, 362, 362, 387, 387, 421, 421, 431, 431, 493, 493, 607, 607, 676, 676, 716, 716, 800, 800], "q = (1/2, 1/2, 0)": [-35, -22, 37, 40, 47, 56, 57, 65, 70, 72, 75, 79, 80, 87, 89, 98, 102, 109, 126, 129, 137, 138, 153, 166, 166, 181, 198, 200, 205, 210, 221, 243, 250, 259, 270, 285, 288, 290, 321, 325, 334, 344, 375, 383, 384, 395, 402, 410, 428, 487, 494, 522, 609, 618, 632, 642, 716, 724, 800, 800], "q = (0, 0, 1/2)": [-27, -27, 44, 44, 49, 49, 60, 60, 76, 76, 83, 83, 86, 86, 96, 96, 96, 96, 114, 114, 140, 140, 167, 167, 170, 170, 182, 182, 205, 205, 252, 252, 284, 284, 287, 287, 323, 323, 328, 328, 355, 355, 367, 367, 398, 398, 420, 420, 435, 435, 494, 494, 606, 606, 663, 663, 724, 724, 792, 792], "q = (1/2, 1/2, 1/2)": [-25, -25, 45, 45, 55, 55, 65, 65, 72, 72, 74, 74, 84, 84, 99, 99, 106, 106, 131, 131, 139, 139, 154, 154, 173, 173, 192, 192, 207, 207, 247, 247, 278, 278, 291, 291, 308, 308, 338, 338, 352, 352, 376, 376, 389, 389, 424, 424, 432, 432, 491, 491, 606, 606, 670, 670, 720, 720, 796, 796]}, "dispersion_cm-1": {"(ζ, 0, 0)": {"ζ = 0": [-68, -24, 0, 0, 0, 46, 53, 72, 72, 74, 78, 84, 84, 91, 95, 101, 103, 105, 119, 122, 127, 148, 164, 168, 178, 186, 193, 198, 199, 212, 237, 243, 249, 253, 270, 273, 287, 292, 318, 326, 334, 355, 361, 377, 385, 394, 413, 424, 430, 483, 495, 522, 618, 619, 637, 650, 705, 708, 788, 796], "ζ = 1/2*": [-60, 19, 34, 38, 47, 53, 60, 65, 70, 73, 74, 78, 79, 84, 93, 98, 109, 120, 120, 127, 130, 142, 157, 164, 180, 189, 194, 198, 199, 212, 225, 242, 252, 254, 259, 279, 292, 298, 314, 328, 337, 354, 367, 375, 391, 391, 404, 418, 420, 487, 496, 521, 608, 624, 631, 648, 705, 725, 795, 800], "ζ = 1": [-52, 15, 40, 42, 47, 52, 63, 69, 73, 74, 78, 80, 83, 84, 89, 101, 117, 117, 122, 132, 132, 139, 141, 166, 174, 184, 195, 203, 208, 215, 220, 237, 243, 250, 276, 286, 290, 292, 314, 331, 342, 364, 374, 376, 377, 379, 397, 406, 426, 483, 501, 522, 591, 629, 632, 645, 705, 744, 800, 814]}, "(0, ζ, 0)": {"ζ = 0": [-69, -24, 0, 0, 0, 46, 52, 69, 72, 77, 78, 84, 84, 86, 91, 95, 103, 118, 119, 120, 122, 127, 148, 176, 178, 187, 193, 198, 211, 222, 235, 237, 249, 253, 256, 287, 290, 318, 319, 326, 330, 353, 355, 377, 385, 395, 407, 423, 425, 483, 495, 526, 593, 618, 619, 644, 708, 744, 796, 827], "ζ = 1/12*": [-69, -22, 3, 3, 10, 46, 52, 68, 72, 76, 79, 84, 84, 86, 92, 95, 104, 118, 118, 120, 122, 129, 148, 174, 179, 187, 192, 199, 211, 222, 234, 238, 248, 253, 257, 286, 290, 317, 320, 326, 331, 353, 355, 377, 385, 395, 407, 423, 425, 483, 495, 526, 593, 618, 619, 644, 708, 744, 796, 827], "ζ = 1/2*": [-51, -17, 18, 26, 48, 50, 50, 64, 67, 72, 81, 81, 83, 88, 93, 95, 106, 112, 117, 127, 142, 144, 145, 165, 170, 184, 196, 203, 206, 215, 227, 229, 244, 256, 271, 281, 294, 303, 321, 333, 334, 354, 360, 378, 384, 396, 397, 413, 425, 483, 498, 524, 591, 624, 625, 645, 706, 744, 798, 821], "ζ = 1": [-52, 15, 40, 42, 47, 52, 63, 69, 73, 74, 78, 80, 83, 84, 89, 101, 117, 117, 122, 132, 132, 139, 141, 166, 174, 184, 195, 203, 208, 215, 220, 237, 243, 250, 276, 286, 290, 292, 314, 331, 342, 364, 374, 376, 377, 379, 397, 406, 426, 483, 501, 522, 591, 629, 632, 645, 705, 744, 800, 814]}, "(0, 0, ζ)": {"ζ = 0": [-69, -24, 0, 0, 0, 46, 52, 69, 73, 74, 84, 84, 86, 86, 91, 95, 103, 105, 119, 120, 122, 142, 152, 164, 180, 186, 193, 198, 199, 211, 235, 237, 249, 256, 257, 273, 290, 318, 325, 330, 334, 347, 355, 377, 394, 407, 413, 422, 424, 483, 495, 522, 593, 618, 637, 662, 705, 740, 788, 796], "ζ = 1/4*": [-58, -17, 30, 35, 46, 53, 56, 66, 69, 71, 73, 83, 84, 92, 94, 96, 98, 104, 116, 117, 134, 135, 165, 167, 176, 182, 188, 196, 202, 206, 242, 252, 267, 272, 273, 274, 306, 317, 323, 335, 342, 354, 354, 380, 386, 396, 410, 421, 432, 468, 494, 511, 597, 614, 652, 663, 708, 737, 789, 795], "ζ = 1/2": [-27, -27, 44, 44, 49, 49, 60, 60, 76, 76, 83, 83, 86, 86, 96, 96, 96, 96, 114, 114, 140, 140, 167, 167, 170, 170, 182, 182, 205, 205, 252, 252, 284, 284, 287, 287, 323, 323, 328, 328, 355, 355, 367, 367, 398, 398, 420, 420, 435, 435, 494, 494, 606, 606, 663, 663, 724, 724, 792, 792]}}, "density_of_states": {"bin_width_cm-1": 50, "percent_of_modes": [5, 18, 11, 10, 6, 8, 7, 9, 5, 3, 1, 1, 4, 2, 3, 3, 1], "percent_imaginary": 2.9}, "mean_frequency_cm-1": null, "zero_point_energy_meV_per_atom": null, "vibrational_entropy_J_per_K_mol_atoms": null, "isochoric_heat_capacity_J_per_K_mol_atoms": null}, "structure": {"cell": {"a": 9.334, "b": 12.053, "c": 5.408}, "sites": [["Pb", "4a", 0, 0.0919, 0], ["Pb", "8b", 0.1881, 0.3978, 0.0476], ["Ti", "4a", 0, 0.273, 0.5681], ["O", "4a", 0, 0.2339, 0.2411], ["O", "4a", 0, 0.4176, 0.5874], ["O", "8b", 0.1473, 0.0175, 0.2757], ["O", "8b", 0.1477, 0.2152, 0.7595]], "relaxed_in": "r²SCAN+rVV10", "starting_structure": "a calculated one from the Alexandria database"}, "ground_state": {"method": "r²SCAN+rVV10", "program": "our DFT code", "energy_above_hull_meV_per_atom": 113, "magnetic_order": "none"}, "notes_on_the_results": {"notes": ["There are imaginary modes at 6 of the 6 wavevectors that were calculated. The lowest calculated mode is 69i cm⁻¹ at Γ. It has 94% of its kinetic energy on O. O moves furthest. So the crystal would distort at 0 K, unless zero-point motion prevents it. Heat can make such a structure stable, which harmonic phonons can't show.", "The sums over the modes don't count as values, since they need every mode to be real. With every imaginary mode, which is 2.9% of all, taken as a real one of the same size, the sums over the zone give a mean frequency of 276 cm⁻¹, a zero-point energy of 51.4 meV per atom, and at 298 K an entropy of 28.9 and a heat capacity of 20.7 J/(K·mol of atoms). The lowest gap in the spectrum runs from 526 to 591 cm⁻¹."]}, "run_times": {"this_property": ["Our DFT code, r²SCAN+rVV10 single point (20 atoms, 96 k-points): 55 s on 4 vCPUs (AMD EPYC).", "Our DFT code, r²SCAN+rVV10 single point, 145 runs: from 10 s (20 atoms, 96 k-points) to 51 s (40 atoms, 48 k-points) on 16 vCPUs, summing to 77 min.", "Our DFT code, r²SCAN DFPT permittivity and Born charges with their ground state (20 atoms, 54 k-points, further k-points of its own for the field's response): 3.6 min on 4 vCPUs (Intel Xeon Platinum 8259CL).", "phonopy, phonon spectrum and thermal properties from given force constants (20 atoms): 5 s on 4 vCPUs (AMD EPYC).", "phonopy, phonon density of states from given force constants (20 atoms): 3 s on 4 vCPUs (AMD EPYC).", "phonopy, phonon dispersion from given force constants (20 atoms): 2 s on 4 vCPUs (AMD EPYC).", "Together these used 21 vCPU-hours."]}}